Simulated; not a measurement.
{"formula": "Ti3CuZn2", "space_group": "P4/mmm", "property": "altermagnetism and spin splitting", "method": {"name": "r²SCAN", "program": "dft", "known_error": "Its classing of a given order agreed with a second analysis for all 137 antiferromagnets in our tests, so it is as sure as the calculated order and structure."}, "notes": ["In the calculated order, spins are parallel out to 2.81 Å, and opposed in all of the Ti2–Ti2 pairs at 3.66 Å and in all of the Ti1–Ti2 pairs at 3.88 Å. An element's sites are numbered as they come in the structure. The real crystal's pattern can be another.", "The remaining notes are on the crystal's structure and ground state.", "r²SCAN can give a metal moments that are too large, or that the real one lacks, and can choose the wrong order."], "caution": "The crystal's structure or ground state is in some doubt; see the notes after the results.", "values": {"is_altermagnet": false, "largest_spin_moment_within_a_sphere_μB": 0.78}, "structure": {"cell": {"a": 2.805, "c": 11.426}, "sites": [["Ti", "1a", 0, 0, 0], ["Ti", "2g", 0, 0, 0.34], ["Cu", "1d", 0.5, 0.5, 0.5], ["Zn", "2h", 0.5, 0.5, 0.1704]], "relaxed_in": "r²SCAN", "starting_structure": "a calculated one from the Alexandria database"}, "ground_state": {"method": "r²SCAN", "program": "dft", "energy_above_hull_meV_per_atom": 25, "magnetic_order": "antiferromagnetic", "kind_of_order_is_decided_in_this_method": false}, "notes_on_the_results": {"notes": ["It isn't an altermagnet, since a translation takes one spin's atoms to the other's, which makes the two spins' bands the same at every k-point. None of the orders that were searched is one.", "The remaining notes are on the crystal's structure and ground state.", "The magnetic order is undecided, since the lowest states are too close to rank with confidence."]}}